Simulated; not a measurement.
{"material": "amorphous Hf₀.₈Si₀.₂O₁.₄₅N₀.₃₆ on monolayer MoTe₂", "family": "amorphous insulators on monolayer channels", "design": {"channel": "MoTe2", "host": "Hf", "guest": "Si", "share": 0.2, "nitrogen": 0.2}, "what": "one periodic stack of amorphous Hf₀.₈Si₀.₂O₁.₄₅N₀.₃₆ and monolayer MoTe₂, with two interfaces", "formula": "Hf40Mo12H8N18O77Si10Te24", "method": "A stack is periodic, with one perfect trigonal prismatic sheet of 12 formula units between the two faces of a film of the insulator. The film was melted and quenched alone by the learned potential PET-MAD, with every mass set to 25 u, and four hydrogens on each face, which extra anions balance (two H₂O in an oxide). Restraints kept it within 21 Å, the anions apart, and each hydrogen on an anion near its face. That potential, with D3's dispersion, laid the sheet on the film and set the stack's height. Then r²SCAN+rVV10 relaxed its atoms for up to about eight steps at Γ, and r²SCAN at one other k-point lined up the sheet and the film's middle by the potentials at their atoms. The insulator's edges are medians over 6 cells of the glass alone, which PET-MAD quenched and r²SCAN relaxed. They are from PBE0 with 1/ε∞ of exact exchange, in one snapshot of PET-MAD's zero-point and 300 K vibrations. The sheet is cut from the 2H crystal, as r²SCAN+rVV10 relaxes that. Its edges are the free sheet's in HSE06, each moved as spin–orbit coupling moves r²SCAN's. The code is our DFT code, but for the crystal, the spin–orbit shifts and the glass's ε∞, which are VASP's.", "check_against_measurements": {"summary": "This method failed its check, against 20 barriers for holes by photoemission on MoS₂ and WS₂ of one or more layers. A change of insulator was 1.31 eV off (root mean square), where 0.5 was allowed and predicting no change gives 1.28. The values were 1.0 eV off, and the worst, one each of TiO₂ and ZnO, 2.5 eV. Three changes of channel on silica were 0.95 eV off, against 0.57. Six conduction edges by internal photoemission were from 0.4 eV too low to 1.4 eV too high. These figures are from before hydrogen was tethered to the anions in the melt. The channel's gap, which the barrier for electrons subtracts, is unchecked, as are the density, the permittivity and the bonds.", "properties": {}}, "caveats": ["The barriers rest on the dipoles of the film's faces, which the potential and the assumed amount of hydrogen set, and the standard errors leave that out. The potential feels no long-range field, and nothing keeps a film unpolarised. So a stack's barriers are for the film's middle, between faces whose own can differ by 2 eV. An insulator that is grown on a sheet may meet it quite differently, and its screening of the sheet's gap isn't included.", "A stack has a gap if r²SCAN gives it over 0.3 eV at its one k-point. The others are averaged in, and the mean is unsound if they are the majority.", "By our own rule, a cell is partly crystallised if its cations' strongest Bragg peak is over half a perfect crystal's. Glassy ones have 0.15 to 0.4 of it, and some lie between.", "The hybrid's gaps of these glasses can miss those of real films by about 2 eV either way. Silica's is 9.9 eV against a measured 8.9 (Afanas'ev and Stesmans, 2000).", "The quick quench leaves defects in some films, such as molecules of water, or silicon with under four anions."], "this_stack": {"electron_barrier_ev": 1.841, "hole_barrier_ev": 2.076, "r2scan_gap_at_one_k_point_ev": 1.496}, "mean_of_all_stacks": {"electron_barrier_ev": 1.583, "hole_barrier_ev": 2.334, "percent_with_a_gap": 100.0}, "partly_crystallised": false, "strongest_bragg_peak_of_the_cations": 0.194, "closest_pair_across_without_hydrogen": {"atoms": "Te–O", "angstrom": 3.01}, "hydrogens_on_no_anion": 0, "oxygens_with_two_or_more_hydrogens": 0, "silicons_with_under_four_anions": 1, "quench_ps": 13.8, "structure_from_learned_potential": {"lattice_angstrom": [[12.271, 0.0, 0.0], [-6.135, 10.627, 0.0], [0.0, 0.0, 23.788]], "sites_fractional": [["Mo", 0.1328, 0.6246, 0.085], ["Te", 0.7995, 0.2903, 0.0095], ["Te", 0.7998, 0.2912, 0.161], ["Mo", 0.299, 0.9586, 0.086], ["Te", 0.9664, 0.6253, 0.0092], ["Te", 0.9659, 0.6231, 0.1606], ["Mo", 0.1281, 0.1194, 0.0843], ["Te", 0.8013, 0.7918, 0.012], ["Te", 0.7985, 0.7903, 0.1613], ["Mo", 0.2984, 0.4602, 0.0839], ["Te", 0.963, 0.1227, 0.0103], ["Te", 0.9656, 0.1241, 0.1611], ["Mo", 0.4668, 0.7914, 0.0858], ["Te", 0.1319, 0.4587, 0.0084], ["Te", 0.1334, 0.459, 0.1606], ["Mo", 0.4664, 0.2907, 0.0847], ["Te", 0.1324, 0.9553, 0.0094], ["Te", 0.1318, 0.9574, 0.1622], ["Mo", 0.6325, 0.6242, 0.0851], ["Te", 0.2969, 0.2895, 0.0097], ["Te", 0.2929, 0.2884, 0.156], ["Mo", 0.7981, 0.9578, 0.0865], ["Te", 0.4676, 0.6259, 0.0088], ["Te", 0.4658, 0.6233, 0.1609], ["Mo", 0.6327, 0.1244, 0.0857], ["Te", 0.3004, 0.7924, 0.0104], ["Te", 0.2994, 0.7912, 0.161], ["Mo", 0.8006, 0.4575, 0.0847], ["Te", 0.4659, 0.1236, 0.0098], ["Te", 0.4667, 0.1258, 0.1613], ["Mo", 0.9675, 0.7914, 0.0863], ["Te", 0.6329, 0.4567, 0.0098], ["Te", 0.6353, 0.4587, 0.1593], ["Mo", 0.967, 0.2923, 0.0854], ["Te", 0.6323, 0.9576, 0.0101], ["Te", 0.6321, 0.9581, 0.1618], ["Hf", 0.8306, 0.2434, 0.6735], ["O", 0.353, 0.2815, 0.5469], ["Hf", 0.1863, 0.6722, 0.3645], ["O", 0.3041, 0.4096, 0.4502], ["O", 0.9856, 0.3668, 0.7327], ["Hf", 0.4007, 0.5778, 0.625], ["O", 0.5898, 0.2788, 0.81], ["O", 0.8242, 0.5272, 0.4761], ["O", 0.3744, 0.7507, 0.4896], ["O", 0.8467, 0.3856, 0.8335], ["O", 0.4743, 0.7678, 0.61], ["Hf", 0.4352, 0.0053, 0.3479], ["N", 0.4496, 0.3557, 0.2717], ["Hf", 0.2628, 0.8736, 0.7836], ["O", 0.2934, 0.3836, 0.3352], ["N", 0.5618, 0.7235, 0.8229], ["O", 0.9354, 0.2863, 0.6007], ["Hf", 0.5215, 0.5509, 0.8602], ["O", 0.8153, 0.7406, 0.52], ["Si", 0.8041, 0.7212, 0.3507], ["Hf", 0.0305, 0.6727, 0.6092], ["O", 0.6156, 0.4377, 0.6728], ["O", 0.9241, 0.695, 0.367], ["O", 0.1782, 0.9654, 0.5989], ["Si", 0.7377, 0.1237, 0.3287], ["Hf", 0.4199, 0.8608, 0.556], ["O", 0.0646, 0.3934, 0.8517], ["Si", 0.5755, 0.1495, 0.4748], ["O", 0.1743, 0.3105, 0.7881], ["N", 0.2391, 0.4259, 0.6622], ["Hf", 0.8042, 0.4235, 0.5407], ["O", 0.5495, 0.5202, 0.4774], ["Hf", 0.6343, 0.6908, 0.7455], ["O", 0.5995, 0.7465, 0.4881], ["O", 0.0491, 0.9229, 0.4198], ["O", 0.0966, 0.6842, 0.4373], ["O", 0.4469, 0.3497, 0.878], ["N", 0.8316, 0.5892, 0.607], ["O", 0.9877, 0.9015, 0.8816], ["Hf", 0.3891, 0.729, 0.814], ["O", 0.1004, 0.5662, 0.6475], ["O", 0.7658, 0.8968, 0.8901], ["Hf", 0.1678, 0.6255, 0.5001], ["N", 0.5461, 0.0332, 0.5245], ["O", 0.397, 0.0541, 0.8109], ["Si", 0.7621, 0.4849, 0.6608], ["O", 0.9756, 0.9808, 0.6413], ["N", 0.6096, 0.5314, 0.7923], ["Hf", 0.3926, 0.5947, 0.4779], ["O", 0.4235, 0.9351, 0.6349], ["O", 0.0389, 0.376, 0.4576], ["O", 0.1215, 0.0694, 0.3205], ["N", 0.7949, 0.2214, 0.38], ["O", 0.6702, 0.6265, 0.9073], ["Si", 0.2034, 0.0129, 0.4335], ["O", 0.9902, 0.0204, 0.5273], ["O", 0.0799, 0.0786, 0.7364], ["O", 0.9919, 0.1534, 0.8702], ["Hf", 0.4245, 0.3322, 0.4649], ["Hf", 0.0453, 0.0386, 0.8247], ["O", 0.5286, 0.9269, 0.8188], ["O", 0.5986, 0.0601, 0.3041], ["Hf", 0.1662, 0.3996, 0.3922], ["O", 0.2474, 0.9456, 0.3855], ["Hf", 0.4936, 0.4948, 0.3359], ["O", 0.7859, 0.3703, 0.6414], ["N", 0.2237, 0.7826, 0.5577], ["O", 0.4798, 0.6591, 0.7003], ["O", 0.5074, 0.2319, 0.4753], ["N", 0.2324, 0.0125, 0.501], ["Hf", 0.1811, 0.1238, 0.562], ["O", 0.1083, 0.8987, 0.7772], ["Hf", 0.1271, 0.9727, 0.681], ["Si", 0.1736, 0.886, 0.5422], ["Hf", 0.6949, 0.9313, 0.8178], ["Si", 0.2022, 0.4289, 0.8281], ["Hf", 0.7315, 0.4623, 0.7987], ["O", 0.2317, 0.1682, 0.6453], ["N", 0.7695, 0.7337, 0.4199], ["O", 0.8952, 0.1193, 0.6773], ["Hf", 0.8609, 0.9519, 0.713], ["Hf", 0.8221, 0.759, 0.8638], ["O", 0.5338, 0.0755, 0.4155], ["O", 0.0339, 0.2162, 0.3837], ["Si", 0.4327, 0.0481, 0.6729], ["O", 0.0087, 0.5249, 0.5478], ["Hf", 0.3919, 0.2192, 0.8128], ["O", 0.4747, 0.175, 0.6392], ["O", 0.5098, 0.625, 0.3964], ["O", 0.2835, 0.7874, 0.8493], ["Hf", 0.8135, 0.8997, 0.4952], ["N", 0.8429, 0.8196, 0.7805], ["O", 0.8822, 0.0612, 0.7864], ["O", 0.1194, 0.7555, 0.3004], ["N", 0.3595, 0.8113, 0.3385], ["Hf", 0.1209, 0.4081, 0.5965], ["O", 0.5407, 0.5548, 0.5986], ["Hf", 0.0636, 0.8768, 0.3362], ["Hf", 0.3044, 0.2129, 0.3323], ["O", 0.2487, 0.55, 0.7841], ["O", 0.7361, 0.1161, 0.8469], ["Hf", 0.5028, 0.8512, 0.69], ["Hf", 0.5938, 0.1146, 0.798], ["O", 0.804, 0.0767, 0.5192], ["Hf", 0.4939, 0.3342, 0.6108], ["O", 0.847, 0.0089, 0.4218], ["Hf", 0.1219, 0.549, 0.7288], ["O", 0.3261, 0.4916, 0.868], ["O", 0.7571, 0.2113, 0.7518], ["N", 0.3456, 0.781, 0.7391], ["O", 0.8655, 0.627, 0.8323], ["O", 0.5348, 0.0471, 0.7175], ["O", 0.3821, 0.1146, 0.3085], ["Hf", 0.2143, 0.2701, 0.7108], ["O", 0.2225, 0.132, 0.8454], ["Hf", 0.8894, 0.2084, 0.4426], ["O", 0.2495, 0.5851, 0.428], ["O", 0.7641, 0.8829, 0.5796], ["Hf", 0.9363, 0.0404, 0.3477], ["O", 0.7584, 0.7478, 0.6771], ["O", 0.3674, 0.2817, 0.741], ["N", 0.6712, 0.8914, 0.7295], ["Si", 0.6222, 0.6569, 0.4442], ["O", 0.6797, 0.61, 0.3201], ["Hf", 0.731, 0.6979, 0.5962], ["Hf", 0.9079, 0.2472, 0.8116], ["O", 0.7133, 0.1047, 0.6136], ["O", 0.0847, 0.6675, 0.7682], ["O", 0.3007, 0.9979, 0.7066], ["O", 0.8263, 0.5333, 0.7249], ["Hf", 0.9145, 0.0873, 0.5935], ["O", 0.0988, 0.2327, 0.5758], ["Hf", 0.9591, 0.7287, 0.7537], ["N", 0.7372, 0.2428, 0.502], ["O", 0.269, 0.1654, 0.4177], ["O", 0.6269, 0.3787, 0.5607], ["O", 0.8215, 0.0712, 0.2997], ["N", 0.0297, 0.7787, 0.6749], ["Si", 0.6982, 0.1135, 0.5462], ["N", 0.2763, 0.5401, 0.5508], ["O", 0.0269, 0.774, 0.5327], ["N", 0.8925, 0.862, 0.3184], ["Hf", 0.9189, 0.7034, 0.4581], ["O", 0.1342, 0.5061, 0.3363], ["O", 0.4789, 0.3589, 0.381], ["H", 0.1869, 0.7851, 0.2731], ["H", 0.4231, 0.788, 0.3237], ["H", 0.5116, 0.3277, 0.2606], ["H", 0.4126, 0.3688, 0.236], ["H", 0.836, 0.9734, 0.9049], ["H", 0.3815, 0.3192, 0.9065], ["H", 0.0457, 0.2076, 0.8996], ["H", 0.9178, 0.4492, 0.8542]]}, "structure_after_r2scan": {"lattice_angstrom": [[12.271, 0.0, 0.0], [-6.135, 10.627, 0.0], [0.0, 0.0, 23.788]], "sites_fractional": [["Mo", 0.1252, 0.554, 0.0841], ["Te", 0.8072, 0.2365, 0.0148], ["Te", 0.8063, 0.2374, 0.1539], ["Mo", 0.3062, 0.9202, 0.0837], ["Te", 0.9751, 0.5704, 0.0047], ["Te", 0.9738, 0.5688, 0.163], ["Mo", 0.1206, 0.0497, 0.0831], ["Te", 0.8108, 0.7392, 0.0168], ["Te", 0.8076, 0.7356, 0.1539], ["Mo", 0.3046, 0.4162, 0.0843], ["Te", 0.9701, 0.0685, 0.0066], ["Te", 0.9722, 0.0683, 0.1637], ["Mo", 0.4864, 0.7379, 0.0842], ["Te", 0.139, 0.4012, 0.0055], ["Te", 0.1401, 0.4028, 0.1638], ["Mo", 0.4888, 0.2366, 0.0825], ["Te", 0.1403, 0.9021, 0.0037], ["Te", 0.1398, 0.9035, 0.1633], ["Mo", 0.6263, 0.5559, 0.0835], ["Te", 0.3036, 0.2342, 0.0143], ["Te", 0.3017, 0.2295, 0.1499], ["Mo", 0.8049, 0.9175, 0.0855], ["Te", 0.4715, 0.5695, 0.0063], ["Te", 0.4742, 0.5725, 0.1618], ["Mo", 0.6248, 0.056, 0.0846], ["Te", 0.3056, 0.7373, 0.0146], ["Te", 0.305, 0.7378, 0.1532], ["Mo", 0.808, 0.4188, 0.0833], ["Te", 0.4739, 0.0698, 0.0043], ["Te", 0.4731, 0.0718, 0.1626], ["Mo", 0.9914, 0.7371, 0.0845], ["Te", 0.6416, 0.4054, 0.0041], ["Te", 0.6416, 0.4035, 0.1612], ["Mo", 0.9877, 0.236, 0.0851], ["Te", 0.6381, 0.9034, 0.0063], ["Te", 0.638, 0.9037, 0.1639], ["Hf", 0.8192, 0.249, 0.6734], ["O", 0.351, 0.2919, 0.5463], ["Hf", 0.1816, 0.6818, 0.3653], ["O", 0.3008, 0.4213, 0.4514], ["O", 0.9842, 0.371, 0.7322], ["Hf", 0.3994, 0.5909, 0.6264], ["O", 0.589, 0.2927, 0.8135], ["O", 0.8239, 0.5392, 0.4777], ["O", 0.3708, 0.762, 0.4911], ["O", 0.8503, 0.4023, 0.8334], ["O", 0.4706, 0.7789, 0.6103], ["Hf", 0.4312, 0.0177, 0.3469], ["N", 0.4298, 0.3668, 0.2689], ["Hf", 0.2633, 0.8854, 0.7846], ["O", 0.2874, 0.3952, 0.337], ["N", 0.57, 0.7412, 0.8242], ["O", 0.9315, 0.2958, 0.6026], ["Hf", 0.5238, 0.5675, 0.8617], ["O", 0.815, 0.7545, 0.5205], ["Si", 0.7996, 0.7317, 0.3512], ["Hf", 0.0297, 0.687, 0.6106], ["O", 0.6142, 0.4502, 0.673], ["O", 0.9196, 0.7058, 0.3677], ["O", 0.1779, 0.9776, 0.6], ["Si", 0.734, 0.1358, 0.327], ["Hf", 0.4167, 0.873, 0.5572], ["O", 0.0706, 0.4113, 0.8471], ["Si", 0.5717, 0.1606, 0.4738], ["O", 0.2065, 0.3408, 0.791], ["N", 0.2376, 0.4373, 0.6622], ["Hf", 0.802, 0.4337, 0.5416], ["O", 0.5492, 0.5287, 0.477], ["Hf", 0.6352, 0.7039, 0.7462], ["O", 0.5942, 0.7532, 0.4897], ["O", 0.0451, 0.9325, 0.4215], ["O", 0.0928, 0.696, 0.4385], ["O", 0.4332, 0.3653, 0.8768], ["N", 0.8299, 0.6027, 0.6073], ["O", 0.9903, 0.9108, 0.8817], ["Hf", 0.3921, 0.7418, 0.8174], ["O", 0.0984, 0.5806, 0.6494], ["O", 0.7745, 0.9129, 0.8901], ["Hf", 0.1646, 0.6373, 0.5009], ["N", 0.5417, 0.0435, 0.5231], ["O", 0.3973, 0.0668, 0.8111], ["Si", 0.7605, 0.4979, 0.6611], ["O", 0.98, 0.0004, 0.6407], ["N", 0.6105, 0.5463, 0.7931], ["Hf", 0.3896, 0.6073, 0.4788], ["O", 0.4253, 0.9498, 0.6355], ["O", 0.0334, 0.3854, 0.4586], ["O", 0.1154, 0.0786, 0.3214], ["N", 0.7935, 0.234, 0.3782], ["O", 0.6719, 0.6366, 0.908], ["Si", 0.1998, 0.0248, 0.4343], ["O", 0.9892, 0.0346, 0.5265], ["O", 0.0822, 0.0974, 0.7365], ["O", 0.9992, 0.1717, 0.8687], ["Hf", 0.4205, 0.343, 0.4641], ["Hf", 0.0438, 0.0466, 0.8244], ["O", 0.5313, 0.9407, 0.8215], ["O", 0.5945, 0.0726, 0.3032], ["Hf", 0.1627, 0.4107, 0.3933], ["O", 0.2438, 0.9589, 0.3857], ["Hf", 0.4882, 0.5058, 0.3353], ["O", 0.786, 0.3845, 0.6414], ["N", 0.2211, 0.7945, 0.5592], ["O", 0.4803, 0.6728, 0.7015], ["O", 0.5043, 0.2433, 0.4741], ["N", 0.2311, 0.0246, 0.5017], ["Hf", 0.1797, 0.1363, 0.5631], ["O", 0.108, 0.9143, 0.7758], ["Hf", 0.1291, 0.9874, 0.682], ["Si", 0.1715, 0.8983, 0.5429], ["Hf", 0.698, 0.9469, 0.8187], ["Si", 0.2118, 0.4554, 0.8262], ["Hf", 0.7308, 0.4746, 0.7991], ["O", 0.2356, 0.184, 0.6454], ["N", 0.7664, 0.7453, 0.4206], ["O", 0.8817, 0.124, 0.6764], ["Hf", 0.8593, 0.9638, 0.7121], ["Hf", 0.8228, 0.7711, 0.8647], ["O", 0.5302, 0.0861, 0.4144], ["O", 0.0306, 0.2277, 0.384], ["Si", 0.4347, 0.0631, 0.6736], ["O", 0.0073, 0.5357, 0.5496], ["Hf", 0.3908, 0.2314, 0.813], ["O", 0.4754, 0.1888, 0.6393], ["O", 0.506, 0.6344, 0.3969], ["O", 0.2852, 0.8006, 0.8502], ["Hf", 0.8139, 0.9134, 0.4951], ["N", 0.8462, 0.8347, 0.7808], ["O", 0.883, 0.0758, 0.786], ["O", 0.1152, 0.7659, 0.3021], ["N", 0.3553, 0.8219, 0.3405], ["Hf", 0.1182, 0.4194, 0.5974], ["O", 0.537, 0.5647, 0.5993], ["Hf", 0.0594, 0.8881, 0.3372], ["Hf", 0.2985, 0.224, 0.3322], ["O", 0.251, 0.5694, 0.7793], ["O", 0.7381, 0.1313, 0.8478], ["Hf", 0.5029, 0.8645, 0.6909], ["Hf", 0.5929, 0.1278, 0.8], ["O", 0.8008, 0.0889, 0.5198], ["Hf", 0.4912, 0.3466, 0.6109], ["O", 0.8428, 0.0213, 0.4218], ["Hf", 0.113, 0.5553, 0.7299], ["O", 0.3342, 0.5401, 0.8665], ["O", 0.7561, 0.2276, 0.7536], ["N", 0.352, 0.8012, 0.7417], ["O", 0.8649, 0.6384, 0.8323], ["O", 0.5384, 0.0655, 0.7181], ["O", 0.377, 0.1269, 0.3083], ["Hf", 0.2183, 0.2833, 0.7123], ["O", 0.2208, 0.1398, 0.8442], ["Hf", 0.8843, 0.2193, 0.4419], ["O", 0.2455, 0.5964, 0.4292], ["O", 0.7643, 0.8964, 0.5796], ["Hf", 0.9317, 0.0526, 0.3474], ["O", 0.7563, 0.7628, 0.6764], ["O", 0.3718, 0.2886, 0.739], ["N", 0.6712, 0.9054, 0.7306], ["Si", 0.6191, 0.6663, 0.4447], ["O", 0.675, 0.6188, 0.3213], ["Hf", 0.729, 0.7098, 0.596], ["Hf", 0.9078, 0.2606, 0.8118], ["O", 0.7042, 0.1173, 0.613], ["O", 0.0855, 0.681, 0.7692], ["O", 0.3014, 0.0101, 0.7066], ["O", 0.8256, 0.5459, 0.725], ["Hf", 0.914, 0.1018, 0.5933], ["O", 0.0974, 0.2457, 0.5762], ["Hf", 0.9604, 0.7423, 0.7552], ["N", 0.7334, 0.2536, 0.5009], ["O", 0.2631, 0.1767, 0.4182], ["O", 0.6245, 0.3884, 0.5609], ["O", 0.8173, 0.0821, 0.2985], ["N", 0.0269, 0.7933, 0.6756], ["Si", 0.6935, 0.125, 0.5453], ["N", 0.2729, 0.5513, 0.5517], ["O", 0.0245, 0.7863, 0.5336], ["N", 0.8876, 0.8732, 0.3196], ["Hf", 0.9174, 0.7149, 0.4587], ["O", 0.1311, 0.517, 0.3372], ["O", 0.4725, 0.3683, 0.3795], ["H", 0.1808, 0.7955, 0.2739], ["H", 0.4233, 0.8, 0.3313], ["H", 0.4883, 0.3414, 0.2504], ["H", 0.3764, 0.3749, 0.2386], ["H", 0.844, 0.9888, 0.9059], ["H", 0.3687, 0.3291, 0.9056], ["H", 0.058, 0.2294, 0.8959], ["H", 0.921, 0.4681, 0.8537]]}, "definitions": "The barrier for holes is the channel's valence edge less the insulator's, and that for electrons is the insulator's conduction edge less the channel's. By our own rule, the glass's valence edge passes over one filled level for every 20 anions, which in oxides usually puts it 0.2 to 0.7 eV under the highest, and with nitrogen can put it further. Its conduction edge passes over up to as many empty levels that are spread over fewer than ten atoms.", "run_times": ["r²SCAN and HSE06 on the channel in our DFT code, 2 runs (3 to 12 atoms): 17 to 235 s each on 16 vCPUs (AMD EPYC, Intel Xeon).", "melt, quench and vibrations of the glass with PET-MAD, 6 runs (99 atoms): 924 to 2,653 s each on 4 vCPUs (AMD EPYC, Intel Xeon).", "r²SCAN relaxation of the glass in our DFT code, 6 runs (99 atoms): 152 to 981 s each on 16 vCPUs (AMD EPYC, Intel Xeon).", "levels of the glass in our DFT code, once with HSE06 and twice with dielectric-dependent PBE0, 6 runs (99 atoms): 371 to 793 s each on 16 vCPUs (AMD EPYC, Intel Xeon).", "melt and quench of the film with PET-MAD, 16 runs (153 atoms): 933 to 1,965 s each on 4 vCPUs (AMD EPYC, Intel Xeon).", "relaxation of the sheet on the film with PET-MAD and D3, 16 runs (189 atoms): 370 to 1,001 s each on 4 vCPUs (AMD EPYC, Intel Xeon).", "r²SCAN+rVV10 relaxation of the stack in our DFT code, 16 runs (189 atoms): 131 to 478 s each on 16 vCPUs (AMD EPYC, Intel Xeon)."]}